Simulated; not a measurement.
{"material": "amorphous SiO₂/largely crystalline HfO₂ with an oxide layer of 50% Ti and 50% U", "family": "dipole layers between amorphous silica and largely crystalline hafnia", "design": {"dopant": "U", "codopant": "Ti", "share": 50}, "added_cations_1e14_per_cm2": {"Ti": 3.63, "U": 3.63}, "method": "Learned potentials made this structure. NEP89 quenched the two films, and PET-MAD relaxed them, and then, with every mass set to 25 u, melted the middle of the stack at 5000 K, held it at 3200 K for 4.5 ps, cooled it to 1400 K in 9 ps and then to 100 K, and relaxed it. r²SCAN at 500 eV (PAW, Γ point, dipole correction) then relaxed it for up to 12 steps, towards 0.12 eV/Å. Atoms tagged 0 stayed where the potentials put them, and those tagged 2 moved as one body. The undoped stacks' and crystalline oxides' values were calculated beforehand in the DFT code, with the same PAW files. A threshold shift is the vacuum step of a blank, which is the same stack with a layer of HfO₂, less this stack's.", "check_against_measurements": "This method missed its check: for six elements, differences between mean shifts were 0.32 V off, where 0.25 was allowed and predicting no change gives 0.44. That supports a large change's direction, and not its size. The other quantities are unchecked. Measured with Ti alone, in other stacks: about +0.25 V for 1 nm of its oxide (Maeng et al., Applied Physics Letters 96, 082905, 2010). No measured shift was compared for U.", "limits": "There is no silicon channel, gate metal or fixed charge, and the layer was put at the interface by hand. The potentials have no explicit long-range electrostatics. PET-MAD's energies favour large dipoles more than r²SCAN's do, so it probably exaggerates differences between layers. The slab's free faces can set its gap. The melt's height is fixed by an assumed volume for each oxide, which the added thickness mostly repeats.", "note": "This is one small glass. Its step scatters from glass to glass by 0.6 to 1.2 V, depending on the layer, so only the mean of many is a prediction. A state's shares are as the DFT code divides it among the atoms, and another division would give other shares.", "zero_of_the_shifts": "The blank only adds HfO₂ to HfO₂, which should shift nothing, yet its vacuum step lies 0.26 ± 0.05 V from that of the stack with no layer, for an unknown cause. So the zero of these shifts is unsure by about that much, and those from the blank were mostly more negative than the measured ones. This layer's mean shift is negative from the blank and positive from the stack with no layer, so the calculation doesn't show which way it moves a threshold.", "threshold_shift_of_all_cells_V": {"mean": -0.193, "standard_error": 0.068, "cells": 116, "mean_from_the_stack_with_no_layer": 0.072}, "r2SCAN": {"vacuum_step_hafnia_less_silica_eV": -1.661, "slab_gap_eV": 2.161, "highest_filled_state_shares": {"O": 0.95, "Si": 0.0, "Hf": 0.05, "Ti": 0.0, "U": 0.0}, "lowest_empty_state_shares": {"O": 0.12, "Si": 0.0, "Hf": 0.0, "Ti": 0.0, "U": 0.87}, "threshold_shift_V": 0.686, "largest_force_left_eV_per_angstrom": 0.096, "dopants": {"Ti": {"effective_coordination_number": 4.37, "oxygen_bond_angstrom": 1.883, "share_of_its_oxygens_on_Si": 0.2, "share_of_its_oxygens_on_Hf": 0.27}, "U": {"effective_coordination_number": 3.38, "oxygen_bond_angstrom": 1.933, "share_of_its_oxygens_on_Si": 0.19, "share_of_its_oxygens_on_Hf": 0.19}}, "Si_O_Si_bridges": 45, "oxygens_on_one_Si": 6, "O_O_bonds": 0}, "structure_from_the_learned_potentials": {"cell_angstrom": [10.5, 10.5, 30.0], "elements": "O O O O O O Si O Si Si Si O O O O O Si Si Si O O O O O O Si Si Si O O O Si O O O O Si O O O O Si O O O O Si Si O O Si Si O O Si O O O O O Si Si Si Si O O O Si O O O Si O O Hf O O Hf O Hf O O O Hf O Hf O O O O Hf O Hf Hf Hf Hf O O O O O O Hf O O O Hf O Hf O O O O Hf O O Hf Hf O O O Hf O O Hf O Hf O O O Hf Hf O O O Hf Hf O O O O Hf O O O O O O O O Ti O U O O U U O O Ti Ti Ti O O O U O O O O O O", "tags": "1011100110110100010100100110001000010111100100001000111100111110010101012111221222212211122121112112112221111211222212122112211221112212211122211111111111111111111111111111", "positions_angstrom": [[7.979, 2.452, 10.173], [5.072, 6.774, 6.558], [5.326, 6.507, 10.178], [8.338, 4.365, 11.972], [0.905, 6.92, 9.7], [7.881, 7.636, 6.221], [1.552, 8.604, 6.563], [7.178, 8.292, 11.016], [3.98, 5.6, 9.962], [4.148, 9.952, 6.396], [7.919, 9.698, 11.29], [3.516, 8.806, 16.582], [2.979, 3.093, 6.465], [3.493, 2.321, 12.351], [3.766, 5.393, 8.288], [9.77, 1.144, 8.652], [4.413, 2.364, 6.697], [5.722, 10.173, 13.448], [8.202, 1.289, 9.056], [4.234, 4.122, 10.558], [1.189, 4.68, 8.047], [5.832, 3.13, 6.389], [1.64, 0.319, 12.18], [2.469, 7.542, 7.428], [9.342, 5.638, 5.5], [1.292, 6.813, 11.25], [3.22, 0.759, 11.962], [9.357, 4.074, 5.946], [6.7, 7.83, 8.412], [0.802, 9.751, 7.427], [2.801, 6.165, 11.016], [0.252, 5.694, 8.908], [4.373, 0.968, 5.848], [9.897, 6.681, 7.908], [2.63, 5.498, 5.965], [8.033, 6.174, 10.187], [3.447, 0.871, 8.85], [8.281, 2.034, 12.926], [0.682, 9.828, 9.963], [6.064, 2.877, 11.909], [1.264, 4.861, 20.793], [7.42, 2.819, 6.668], [1.883, 1.278, 8.666], [6.118, 2.947, 19.103], [0.444, 3.66, 5.858], [4.423, 2.023, 8.285], [1.805, 4.212, 6.59], [0.62, 0.262, 8.666], [6.934, 10.34, 12.386], [3.784, 10.035, 7.988], [9.432, 7.019, 6.367], [6.34, 7.835, 6.835], [4.256, 10.33, 12.781], [9.997, 4.653, 9.867], [6.789, 7.184, 9.911], [10.204, 7.922, 14.704], [8.34, 2.939, 5.26], [7.462, 1.465, 7.602], [6.518, 8.09, 20.566], [3.67, 0.573, 10.41], [4.575, 3.488, 12.009], [9.166, 5.376, 11.055], [5.044, 4.832, 14.732], [3.541, 6.37, 7.013], [8.438, 3.956, 7.344], [7.81, 10.43, 9.84], [2.795, 9.296, 5.69], [7.667, 2.903, 11.716], [5.598, 9.187, 6.27], [9.484, 9.69, 11.861], [0.24, 7.899, 5.824], [0.619, 9.679, 11.559], [7.89, 3.047, 22.721], [9.007, 3.207, 15.396], [2.448, 6.52, 20.566], [9.027, 9.962, 19.194], [7.889, 10.048, 22.722], [4.051, 1.294, 23.219], [8.706, 5.822, 16.312], [1.386, 6.543, 24.314], [7.933, 1.296, 24.679], [10.418, 6.545, 22.92], [10.417, 3.044, 22.922], [7.622, 3.126, 20.483], [2.68, 4.793, 24.69], [1.386, 3.043, 24.314], [1.25, 8.241, 20.817], [0.816, 10.435, 15.793], [3.659, 9.991, 19.092], [7.933, 4.795, 24.677], [6.64, 3.042, 24.308], [6.646, 5.018, 15.001], [9.303, 4.794, 23.206], [2.261, 3.042, 20.655], [4.92, 4.649, 19.272], [7.602, 10.042, 20.588], [0.24, 1.293, 24.734], [9.038, 4.737, 21.041], [1.047, 6.548, 18.936], [5.494, 1.292, 24.74], [9.002, 6.581, 19.101], [6.564, 1.336, 20.901], [1.386, 10.042, 24.314], [0.239, 4.794, 24.736], [2.64, 6.546, 22.733], [6.163, 10.109, 19.166], [10.315, 4.853, 19.249], [8.488, 3.799, 18.612], [5.028, 1.3, 19.463], [10.416, 10.043, 22.923], [3.978, 6.52, 19.146], [1.289, 3.144, 14.862], [5.164, 10.043, 22.927], [6.64, 6.542, 24.308], [2.681, 1.296, 24.691], [5.493, 8.292, 24.739], [4.987, 8.393, 19.285], [9.303, 1.294, 23.207], [3.794, 8.311, 21.069], [2.638, 3.048, 22.731], [7.891, 6.547, 22.721], [7.795, 6.527, 20.672], [1.805, 6.467, 15.795], [2.681, 8.295, 24.688], [4.053, 8.293, 23.217], [9.04, 8.27, 21.092], [10.303, 8.238, 19.311], [5.493, 4.793, 24.739], [7.932, 8.294, 24.676], [9.028, 1.442, 20.904], [2.378, 9.955, 20.667], [10.377, 1.067, 19.42], [0.239, 8.292, 24.736], [5.164, 3.043, 22.927], [3.778, 1.253, 21.081], [6.64, 10.042, 24.309], [9.304, 8.293, 23.206], [10.425, 6.079, 11.908], [6.477, 4.971, 20.563], [6.172, 5.094, 17.609], [5.165, 6.542, 22.925], [4.051, 4.793, 23.218], [2.638, 10.049, 22.732], [3.772, 4.787, 21.083], [7.835, 8.447, 15.86], [1.986, 1.592, 17.433], [6.05, 0.954, 14.46], [6.794, 2.568, 16.235], [4.691, 1.122, 17.401], [3.484, 0.906, 15.248], [7.503, 4.174, 16.879], [4.594, 6.346, 15.254], [0.062, 6.265, 16.064], [10.227, 8.285, 17.206], [5.918, 7.77, 17.629], [2.722, 10.399, 16.929], [6.297, 7.363, 15.727], [3.597, 3.088, 19.159], [1.096, 9.95, 18.933], [9.811, 9.312, 15.722], [4.918, 1.881, 15.785], [7.895, 1.818, 14.709], [5.763, 8.756, 14.209], [8.864, 0.43, 15.146], [0.601, 2.972, 19.374], [0.3, 2.358, 16.126], [1.286, 1.158, 20.904], [4.384, 3.626, 15.582], [1.32, 8.26, 11.961], [4.602, 4.619, 13.176], [9.771, 1.56, 17.492], [0.294, 4.489, 17.209]]}, "structure_after_r2SCAN": {"cell_angstrom": [10.5, 10.5, 30.0], "elements": "O O O O O O Si O Si Si Si O O O O O Si Si Si O O O O O O Si Si Si O O O Si O O O O Si O O O O Si O O O O Si Si O O Si Si O O Si O O O O O Si Si Si Si O O O Si O O O Si O O Hf O O Hf O Hf O O O Hf O Hf O O O O Hf O Hf Hf Hf Hf O O O O O O Hf O O O Hf O Hf O O O O Hf O O Hf Hf O O O Hf O O Hf O Hf O O O Hf Hf O O O Hf Hf O O O O Hf O O O O O O O O Ti O U O O U U O O Ti Ti Ti O O O U O O O O O O", "tags": "1011100110110100010100100110001000010111100100001000111100111110010101012111221222212211122121112112112221111211222212122112211221112212211122211111111111111111111111111111", "positions_angstrom": [[7.958, 2.465, 10.159], [5.072, 6.774, 6.558], [5.353, 6.429, 10.177], [8.335, 4.368, 11.963], [0.891, 6.919, 9.707], [7.881, 7.636, 6.221], [1.552, 8.604, 6.563], [7.141, 8.279, 11.004], [3.97, 5.58, 9.952], [4.148, 9.952, 6.396], [7.902, 9.674, 11.28], [3.029, 8.606, 16.461], [2.979, 3.093, 6.465], [3.503, 2.231, 12.353], [3.766, 5.393, 8.288], [9.77, 1.144, 8.652], [4.413, 2.364, 6.697], [5.676, 10.042, 13.409], [8.202, 1.289, 9.056], [4.121, 4.069, 10.508], [1.189, 4.68, 8.047], [5.832, 3.13, 6.389], [1.621, 0.289, 12.17], [2.469, 7.542, 7.428], [9.342, 5.638, 5.5], [1.298, 6.801, 11.249], [3.207, 0.681, 11.948], [9.357, 4.074, 5.946], [6.7, 7.83, 8.412], [0.802, 9.751, 7.427], [2.81, 6.18, 11.001], [0.252, 5.694, 8.908], [4.373, 0.968, 5.848], [9.897, 6.681, 7.908], [2.63, 5.498, 5.965], [8.06, 6.186, 10.178], [3.447, 0.871, 8.85], [8.173, 2.035, 12.909], [0.672, 9.814, 9.954], [6.019, 2.945, 11.862], [1.241, 4.721, 20.69], [7.42, 2.819, 6.668], [1.883, 1.278, 8.666], [6.098, 2.834, 18.935], [0.444, 3.66, 5.858], [4.423, 2.023, 8.285], [1.805, 4.212, 6.59], [0.62, 0.262, 8.666], [6.92, 10.285, 12.401], [3.784, 10.035, 7.988], [9.432, 7.019, 6.367], [6.34, 7.835, 6.835], [4.219, 10.189, 12.728], [10.001, 4.642, 9.859], [6.788, 7.16, 9.901], [9.906, 7.874, 14.548], [8.34, 2.939, 5.26], [7.462, 1.465, 7.602], [6.51, 7.925, 20.376], [3.669, 0.537, 10.4], [4.493, 3.453, 11.953], [9.176, 5.367, 11.044], [4.873, 4.754, 14.648], [3.541, 6.37, 7.013], [8.438, 3.956, 7.344], [7.799, 10.438, 9.851], [2.795, 9.296, 5.69], [7.621, 2.929, 11.689], [5.598, 9.187, 6.27], [9.465, 9.665, 11.848], [0.24, 7.899, 5.824], [0.598, 9.657, 11.545], [7.864, 2.901, 22.603], [8.773, 3.202, 15.415], [2.416, 6.38, 20.459], [9.002, 9.81, 19.064], [7.863, 9.902, 22.603], [4.025, 1.147, 23.1], [8.476, 5.793, 16.201], [1.36, 6.396, 24.195], [7.908, 1.149, 24.56], [10.392, 6.398, 22.801], [10.391, 2.898, 22.803], [7.575, 2.995, 20.378], [2.655, 4.647, 24.571], [1.36, 2.896, 24.196], [1.218, 8.109, 20.71], [0.598, 10.358, 15.744], [3.61, 9.851, 18.965], [7.907, 4.648, 24.558], [6.614, 2.896, 24.19], [6.492, 4.91, 14.828], [9.277, 4.647, 23.087], [2.238, 2.91, 20.54], [4.888, 4.536, 19.153], [7.582, 9.905, 20.454], [0.214, 1.146, 24.616], [9.016, 4.594, 20.919], [1.032, 6.406, 18.851], [5.468, 1.146, 24.621], [8.974, 6.435, 18.975], [6.536, 1.217, 20.754], [1.36, 9.896, 24.196], [0.213, 4.648, 24.617], [2.614, 6.4, 22.614], [6.125, 9.98, 19.055], [10.302, 4.728, 19.137], [8.43, 3.693, 18.515], [4.989, 1.178, 19.321], [10.39, 9.896, 22.804], [3.953, 6.393, 19.056], [0.97, 2.87, 14.66], [5.138, 9.896, 22.808], [6.614, 6.395, 24.189], [2.655, 1.15, 24.572], [5.467, 8.145, 24.621], [4.927, 8.275, 19.179], [9.278, 1.147, 23.088], [3.768, 8.184, 20.96], [2.612, 2.901, 22.612], [7.865, 6.4, 22.602], [7.777, 6.375, 20.558], [1.518, 6.214, 15.333], [2.655, 8.149, 24.569], [4.027, 8.146, 23.098], [9.016, 8.118, 20.967], [10.277, 8.078, 19.193], [5.467, 4.646, 24.62], [7.906, 8.148, 24.557], [9.001, 1.282, 20.784], [2.349, 9.813, 20.558], [10.353, 0.935, 19.312], [0.213, 8.145, 24.618], [5.138, 2.896, 22.808], [3.76, 1.113, 20.953], [6.614, 9.895, 24.19], [9.278, 8.146, 23.087], [10.44, 6.047, 11.908], [6.448, 4.825, 20.45], [6.118, 5.108, 17.504], [5.139, 6.396, 22.806], [4.025, 4.646, 23.099], [2.612, 9.902, 22.613], [3.747, 4.637, 20.964], [7.707, 8.413, 15.964], [1.804, 1.477, 17.367], [5.908, 0.842, 14.423], [6.592, 2.468, 16.193], [4.538, 0.993, 17.283], [3.297, 0.777, 15.136], [7.41, 3.977, 16.883], [4.513, 6.272, 15.215], [-0.177, 6.103, 15.801], [10.183, 8.069, 17.041], [5.572, 7.812, 17.345], [2.511, 10.272, 16.846], [6.294, 7.164, 15.649], [3.562, 2.969, 19.036], [1.044, 9.796, 18.815], [9.599, 9.19, 15.675], [4.71, 1.764, 15.673], [7.704, 1.782, 14.668], [5.777, 8.611, 14.151], [8.733, 0.455, 15.14], [0.562, 2.848, 19.266], [0.086, 2.199, 16.044], [1.259, 1.017, 20.783], [4.216, 3.541, 15.484], [1.3, 8.246, 11.959], [4.419, 4.598, 13.098], [9.579, 1.504, 17.463], [0.178, 4.414, 17.046]]}, "run_times": ["melt and quench of 2 cells with the learned potential PET-MAD, 64 runs (172 atoms): 2,239 to 7,518 s each on 4 vCPUs (AMD EPYC, Intel Xeon).", "r²SCAN relaxation, 127 runs (172 atoms): 419 to 7,161 s each on 16 vCPUs (AMD EPYC, Intel Xeon).", "HSE06 single point, 3 runs (172 atoms): 728 to 854 s each on 16 vCPUs (AMD EPYC)."]}